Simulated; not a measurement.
{"formula": "Dy3Si3O10F", "space_group": "P2_1/c", "property": "effective masses", "method": {"name": "r²SCAN without spin–orbit coupling or phonons, as the bare bands' conductivity masses, averaged over each edge's carriers at 300 K", "program": "Our DFT code and BoltzTraP2 26.3.1"}, "notes": ["A carrier's mass is the harmonic mean over directions.", "The distance to the next band is the least at one k-point, among the states within 0.1 eV of the edge.", "Real 4f levels, which are left out, can lie within the gap, and then take the place of a band edge.", "Values are capped at 50 mₑ. A heavier mass is only rough, and the interpolation's noise can make it far too light.", "Coordinates of k are in the reciprocal axes of the conventional cell.", "The remaining notes are on the crystal's structure and ground state.", "Dy is calculated as trivalent, with its 4f electrons held in the core, so their moment and levels are left out. Its PAW file is pslibrary's, regenerated with an added f projector that was set by agreement with VASP.", "The gap in r²SCAN is usually too narrow, but the 4f levels that are left out, above all Pr's and Tb's, can really lie inside a wide gap, and make the real one narrower still."], "caution": "Some of these results are doubtful; see the notes after them.", "values": {"electron_mass_mₑ": 0.53, "electron_masses_by_direction_mₑ": {"at 19° from a": 0.57, "across that direction": 0.51}, "electron_density_of_states_mass_mₑ": 0.51, "effective_density_of_conduction_states_at_300_K_per_cm3": 9.2e+18, "conduction_bottom_at": "Γ", "distance_to_the_next_conduction_band_eV": 0.43, "hole_mass_mₑ": 7.8, "hole_masses_by_direction_mₑ": {"along b": 3.1, "at 9° from [10−1]": 21, "at 21° from [101]": "over 50"}, "hole_density_of_states_mass_mₑ": 11, "effective_density_of_valence_states_at_300_K_per_cm3": 8.8e+20, "valence_top_at": "zone-boundary point k = (0.5, 0, 0)", "distance_to_the_next_valence_band_eV": 0.0}, "structure": {"cell": {"a": 7.321, "b": 11.137, "c": 11.919, "beta": 120.31}, "sites": [["Dy", "4e", 0.0951, 0.2287, 0.1886], ["Dy", "4e", 0.2435, 0.0319, 0.981], ["Dy", "4e", 0.305, 0.098, 0.5043], ["Si", "4e", 0.2145, 0.5377, 0.2084], ["Si", "4e", 0.2165, 0.5868, 0.7408], ["Si", "4e", 0.3782, 0.745, 0.1107], ["O", "4e", 0.0063, 0.6044, 0.1926], ["O", "4e", 0.0113, 0.1448, 0.8032], ["O", "4e", 0.1505, 0.0242, 0.1377], ["O", "4e", 0.1542, 0.0889, 0.6297], ["O", "4e", 0.2139, 0.6799, 0.4836], ["O", "4e", 0.3032, 0.6088, 0.1226], ["O", "4e", 0.3499, 0.5503, 0.8919], ["O", "4e", 0.3883, 0.6778, 0.732], ["O", "4e", 0.3966, 0.2271, 0.3809], ["O", "4e", 0.3968, 0.522, 0.3612], ["F", "4e", 0.2548, 0.2151, 0.0603]], "relaxed_in": "r²SCAN", "starting_structure": "a measured one from the Crystallography Open Database"}, "ground_state": {"method": "r²SCAN", "program": "our DFT code", "energy_above_hull_meV_per_atom": 0, "magnetic_order_without_4f_moments": "none"}, "notes_on_the_results": {"notes": ["Holes, whose edge lies at the zone-boundary point k = (0.5, 0, 0): 3.15 mₑ along b, 20.8 at 9° from [10−1] and 55 at 21° from [101], with a harmonic mean of 7.82. Their density-of-states mass, with all bands and valleys, is 10.7 mₑ. At the edge's own wavevector, the next band lies 0.04 eV lower. Among the states within 0.1 eV of the edge, that vertical distance falls to zero."], "on_the_method": {"known_error": "We have no test on bands as narrow as its holes', whose masses depend strongly on the functional, and whose real carriers often hop as small polarons."}}, "run_times": {"this_property": ["Our DFT code, r²SCAN single point with band energies, 6 runs (68 atoms, 12 k-points): from 15 s (bands at 1 k-point) to 3.7 min (bands at 320 k-points) on 16 vCPUs (AMD EPYC), summing to 11 min.", "BoltzTraP2, band interpolation and Boltzmann transport (68 atoms, 15 bands, 398 irreducible k-points): 4 s on 4 vCPUs (AMD EPYC).", "Together these used 3.0 vCPU-hours."]}}